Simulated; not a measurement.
{"step": "H in the O vacancy + H on a nearby anion → the vacancy + H₂, in a cell of charge +2", "site": "a vacancy of O", "place": "1.8 Å into the amorphous Al₂O₃ from interface 1, the upper As-terminated (001) face of In₀.₅Ga₀.₅As under Al₂O₃", "stack": "Al₂O₃ on As-terminated In₀.₅Ga₀.₅As(001)", "series": ["the reactions of one O vacancy (at O214, a vacancy of O) in a stack of Al₂O₃ on As-terminated In₀.₅Ga₀.₅As(001), by the reagent", "the step H in the O vacancy + H on a nearby anion → the vacancy + H₂, in a cell of charge +2, at the O vacancy of amorphous Al₂O₃ in a stack of Al₂O₃ on As-terminated In₀.₅Ga₀.₅As(001), by its depth at interface 1, the upper As-terminated (001) face of In₀.₅Ga₀.₅As under Al₂O₃"], "model": "The clean cell has 247 atoms and is 11.8 × 11.7 Å in the plane. It repeats 20 Å of In₀.₅Ga₀.₅As and 12 Å of amorphous Al₂O₃, with no vacuum. The cell is a periodic stack of 20 Å of In₀.₅Ga₀.₅As(001), at its own r²SCAN lattice in the plane, and 12 Å of amorphous Al₂O₃, of about 3.2 g/cm³. The alloy is ordered, with In and Ga in alternate planes that are normal to the interface. The channel's two faces have 13 As–Al and 4 As–H bonds, and 4 As–As between their own atoms. The film has just enough oxygen to close every shell. The learned potentials NEP89 and PET-MAD melted the film and cooled it over about 110 ps, with restraints that kept the faces' chosen bonds, the layers and a small dipole, and kept it from crystallising. It was chosen from several such quenches for a clean gap and a weak field in the channel, in r²SCAN. r²SCAN made and undid 12 defects in it, to let it settle, and relaxed its atoms and its period. A real interface has many local structures, and this is only one model. Its faces' As was allowed to bond to the film's metal but not to O, which sets a large dipole. Seven As atoms there are threefold. In HSE06 the film's bands, and probably its defects' levels with them, lie 1.7 eV lower against the channel than on a cation-terminated (001) face, and the barrier for electrons is 1.1 eV in place of 2.8. Measured barriers are nearer the latter.", "method": "Plane-wave PAW DFT in our DFT code, with waves that fade out about a cutoff of 510 eV and end at 561, the one k-point (¼, ¼, ¼) and 0.01 eV of Gaussian smearing. A model of springs sketched routes for this step, with its possible partners and the sides from which they meet. A learned potential followed those, and proposed 4 routes. The meta-GGA r²SCAN took a single point at each one's top, and relaxed the ends of the lowest 3, with all atoms free in a fixed lattice. It ran a climbing-image nudged elastic band of five inner images on 1 of them. The screened hybrid HSE06 then relaxed that route's ends and band again. The values in the double range-separated hybrid HISS are single points on HSE06's structures. A charge's periodic images are removed by this study's own solution of Komsa and Pasquarello's model for layered dielectrics. A band edge is the bulk's in the same functional, lined up by the potential in its layer. Every functional's start, top and end were solved with a search for lower electronic states. This is one step at one site of one model, and another mechanism can be lower. The energies have no vibrations, tunnelling or temperature.", "known_errors": "Against 10 measured activation energies of H₂'s reaction with dangling bonds and of the H's loss, with zero-point terms, HSE06 was 0.35 eV off on average (16% of their size). That missed our marks, but beat predicting no change between like cases. The others' mean misses were: HISS 0.36 eV (17%), r²SCAN 0.39 eV (18%). At the Si and Ge of a channel, its barriers counted from H₂ in the gas were on average 0.33 eV too low (21%), and its energies to free an H atom 0.48 eV too high (18%). Some of the measured barriers count from H₂ dissolved in the oxide, which could move that first error by 0.1 eV (6%) either way. Those are all in Si, SiGe, SiC or SiO₂, and no other material's, passivant's or step's energy was checked. In 162 cases drawn at random, a wider search from another seed found a top over 0.1 eV lower in r²SCAN for 11, by up to 1.05 eV (65% of its barrier). In 124 cases, VASP's r²SCAN barrier on the same structures differed by 0.01 eV on average (0.9%).", "notes": ["In HSE06 and r²SCAN the end's H₂ is stretched, so it is bound to the site and not free.", "In r²SCAN another route's start, with the reactants placed otherwise, lies 0.49 eV under this one's, so the barrier from there is that much higher."], "conventions": "The reaction energy is the end's less the start's. Each is this route's own local minimum, with the reactants or the products side by side, and their lowest form can lie well under it. Atoms keep their numbers in the clean stack, but for added ones and the site's own H, which follow those, and z runs across the layers. Each near atom is given in one periodic image, so a bond may cross the cell's edge. An IAO charge is an atom's charge in our DFT code's intrinsic atomic orbitals. This thin cell's gap is wider than the bulk's, so it can hold a carrier on atoms that it would leave in a thick layer.", "bonds_in_HSE06": {"broken": ["Al135–H248", "O172–H249"], "formed": ["H248–H249"]}, "barrier_eV": {"HSE06": 0.56, "HISS": 0.55, "r²SCAN": 0.54}, "reverse_barrier_eV": {"HSE06": 0.34, "HISS": 0.38, "r²SCAN": 0.32}, "reaction_energy_eV": {"HSE06": 0.23, "HISS": 0.16, "r²SCAN": 0.22}, "agreement_of_the_functionals": {"spread_of_the_barrier": "0.02 eV, or 4% of HSE06's barrier", "all_give_the_reaction_energy_one_sign": true}, "paths": {"HSE06": {"distance_along_it_angstrom": [0.0, 0.91, 1.73, 2.57, 3.32, 4.2, 5.02], "uncorrected_energy_eV": [0.0, 0.13, 0.59, 0.45, 0.39, 0.31, 0.27], "lengths_angstrom": {"Al113–H248": [1.96, 2.46, 2.9, 2.5, 2.33, 2.11, 2.03], "Al135–H248": [1.77, 1.68, 1.84, 2.29, 2.62, 3.26, 3.84], "O172–H249": [0.98, 0.98, 1.42, 2.05, 2.27, 2.68, 2.85], "Al179–H248": [3.0, 2.61, 2.5, 2.71, 3.19, 3.44, 3.58], "Al184–H248": [2.77, 3.0, 2.96, 3.09, 2.73, 2.66, 2.89], "H248–H249": [2.08, 1.63, 0.88, 0.76, 0.76, 0.77, 0.78]}}, "r²SCAN": {"distance_along_it_angstrom": [0.0, 0.87, 1.73, 2.46, 3.37, 4.27, 5.0], "uncorrected_energy_eV": [0.0, 0.15, 0.57, 0.45, 0.37, 0.3, 0.27], "lengths_angstrom": {"Al113–H248": [1.92, 2.32, 2.85, 2.51, 2.28, 2.06, 2.02], "Al135–H248": [1.78, 1.71, 1.84, 2.27, 2.71, 3.36, 3.85], "O172–H249": [0.98, 0.98, 1.44, 1.99, 2.3, 2.68, 2.81], "Al179–H248": [3.0, 2.68, 2.52, 2.69, 3.25, 3.46, 3.58], "Al184–H248": [2.78, 3.0, 2.94, 3.06, 2.67, 2.66, 2.87], "H248–H249": [2.1, 1.67, 0.88, 0.77, 0.76, 0.77, 0.78]}}}, "hydrogen's_vibrations_in_r²SCAN": {"moving_atoms_with_all_others_held": ["H248", "H249"], "harmonic_modes_per_cm": {"start": [742, 787, 972, 1085, 1247, 3293], "top": [209, 569, 792, 1245, 1317, 2413], "end": [286, 303, 615, 756, 939, 3807]}, "note": "The top's unstable mode needs atoms that are held here, so it isn't among these, and the top's zero-point term keeps a mode too many.", "zero_point_energy_to_add_eV": {"barrier": {"H": -0.098, "D": -0.069}, "reverse_barrier": {"H": -0.01, "D": -0.007}, "reaction_energy": {"H": -0.088, "D": -0.062}}}, "rates": {"about": "Estimates as (kT/h) exp(−barrier/kT), with any zero-point term above, and with no entropy or tunnelling. They are for atoms that already lie as at that end, so the supply of a reactant isn't in them. A barrier under 0.15 eV has none, nor has a path with no top between its ends, or an end that is held or that lies over a dip. The isotope ratio is from the harmonic partition functions of the modes above. An error of 0.1 eV is a factor of 18 at 125 °C, and of 6 at 400 °C.", "forward at 125 °C": {"log10_per_second": {"HSE06": 7.1, "HISS": 7.2, "r²SCAN": 7.3}, "spread_in_decades": 0.2, "rate_over_that_with_D_for_every_moving_H": 1.9}, "forward at 400 °C": {"log10_per_second": {"HSE06": 9.7, "HISS": 9.8, "r²SCAN": 9.8}, "spread_in_decades": 0.1, "rate_over_that_with_D_for_every_moving_H": 1.4}, "reverse at 125 °C": {"log10_per_second": {"HSE06": 8.7, "HISS": 8.2, "r²SCAN": 9.0}, "spread_in_decades": 0.8, "rate_over_that_with_D_for_every_moving_H": 1.3}, "reverse at 400 °C": {"log10_per_second": {"HSE06": 10.7, "HISS": 10.4, "r²SCAN": 10.8}, "spread_in_decades": 0.4, "rate_over_that_with_D_for_every_moving_H": 1.3}}, "electrons_in_HSE06": {"gap of In₀.₅Ga₀.₅As, eV": 0.52, "start": {"iao_charges": {"H248": -0.27, "H249": 0.41, "Al179": 0.84, "Al135": 0.91, "Al113": 0.97, "Al184": 1.39, "O172": -0.74}}, "top": {"iao_charges": {"H248": -0.14, "H249": 0.22, "Al179": 0.87, "Al135": 0.96, "Al113": 1.0, "Al184": 1.38, "O172": -0.86}}, "end": {"iao_charges": {"H248": -0.01, "H249": 0.12, "Al179": 0.89, "Al135": 1.02, "Al113": 0.98, "Al184": 1.37, "O172": -0.91}}}, "ends_in_HSE06": {"start": [{"atom": "H248", "bonds_angstrom": {"Al135": 1.773}}, {"atom": "H249", "bonds_angstrom": {"O172": 0.979}}, {"atom": "Al179", "bonds_angstrom": {"O201": 1.732, "O148": 1.85, "As98": 2.452, "As101": 2.471}, "bond_angles_degrees": [94.8, 100.2, 102.5, 108.6, 112.5, 134.6]}, {"atom": "Al135", "bonds_angstrom": {"O153": 1.772, "H248": 1.773, "O128": 1.821, "As98": 2.333}, "bond_angles_degrees": [91.1, 92.9, 107.2, 112.6, 114.7, 135.9]}, {"atom": "Al113", "bonds_angstrom": {"O222": 1.728, "O186": 1.8, "As97": 2.367}, "bond_angles_degrees": [98.6, 111.0, 129.1]}, {"atom": "Al184", "bonds_angstrom": {"O215": 1.709, "O187": 1.734, "O221": 1.774, "O172": 1.81}, "bond_angles_degrees": [91.4, 95.0, 99.0, 114.5, 122.9, 129.8]}, {"atom": "O172", "bonds_angstrom": {"H249": 0.979, "Al184": 1.81, "Al213": 1.939}, "bond_angles_degrees": [106.4, 117.1, 134.5]}], "end": [{"atom": "H248", "bonds_angstrom": {"H249": 0.777}}, {"atom": "H249", "bonds_angstrom": {"H248": 0.777}}, {"atom": "Al179", "bonds_angstrom": {"O201": 1.722, "O148": 1.809, "As101": 2.475, "As98": 2.489}, "bond_angles_degrees": [90.0, 104.7, 107.0, 107.9, 111.4, 131.5]}, {"atom": "Al135", "bonds_angstrom": {"O153": 1.746, "O128": 1.763, "As98": 2.277}, "bond_angles_degrees": [92.7, 118.6, 148.7]}, {"atom": "Al113", "bonds_angstrom": {"O222": 1.724, "O186": 1.777, "As97": 2.334}, "bond_angles_degrees": [94.4, 116.1, 139.1]}, {"atom": "Al184", "bonds_angstrom": {"O215": 1.709, "O172": 1.711, "O187": 1.754, "O221": 1.78}, "bond_angles_degrees": [92.2, 93.3, 95.7, 114.7, 122.5, 134.2]}, {"atom": "O172", "bonds_angstrom": {"Al184": 1.711, "Al213": 1.777, "Al109": 2.062}, "bond_angles_degrees": [90.5, 94.2, 143.0]}]}, "near_atoms_in_HSE06_angstrom": {"start": {"H249": [0.52, -0.66, 0.58], "H248": [-1.05, -0.22, -0.73], "O172": [0.56, 0.05, 1.25], "Al135": [-0.66, 1.25, -1.62], "Al184": [-1.01, 0.68, 1.9], "O148": [2.48, 0.21, -0.52], "Al213": [2.39, 0.7, 1.23], "Al179": [1.66, -0.7, -1.91], "O128": [0.14, 2.52, -0.58], "O201": [1.03, -2.06, -1.04], "O153": [-2.25, 1.97, -1.33], "O215": [-1.69, 2.16, 1.4], "O187": [-2.46, -0.17, 2.3], "Al200": [-1.55, 3.2, -0.1], "Al113": [-2.2, -1.74, -1.2], "Al109": [0.96, -0.73, 3.42], "O239": [-0.17, -2.1, 3.02], "O154": [2.51, 2.49, 1.24], "O221": [-0.37, 0.68, 3.56], "As98": [0.72, 0.93, -3.48], "O212": [2.16, -1.86, 2.58], "O186": [-3.67, -0.69, -1.2], "O204": [2.39, 0.51, 3.08], "Al236": [3.92, -0.84, -0.4], "Al117": [1.94, -3.46, -0.53], "O222": [-2.64, -2.81, 0.07], "As97": [-1.53, -2.25, -3.42], "Al230": [-3.49, 2.4, 1.52], "Al194": [-2.25, -0.32, 4.2], "As101": [3.57, -1.31, -3.35], "Al223": [-5.06, -1.63, -0.58]}, "top, those over 0.1 Å from the start": {"H249": [0.0, 0.0, 0.0], "H248": [-0.42, -0.15, -0.76], "O172": [0.52, 0.22, 1.3], "Al135": [-0.51, 1.41, -1.75], "Al184": [-0.97, 0.75, 2.0], "Al213": [2.27, 0.68, 1.24], "O128": [0.18, 2.61, -0.63], "O201": [1.11, -2.21, -1.29], "O153": [-2.15, 1.83, -1.28], "Al113": [-2.47, -2.08, -1.42], "O221": [-0.44, 0.67, 3.68], "As98": [0.82, 0.92, -3.57], "O222": [-2.86, -3.02, -0.05], "As97": [-1.45, -2.24, -3.5]}, "end, those over 0.1 Å from the start": {"H249": [-0.56, -1.67, -0.37], "H248": [-1.15, -1.49, 0.1], "O172": [0.62, 0.16, 1.47], "Al135": [-0.52, 1.68, -1.98], "Al184": [-0.92, 0.72, 1.96], "O128": [0.2, 2.66, -0.7], "O201": [1.08, -2.17, -1.23], "O153": [-2.12, 1.86, -1.32], "O215": [-1.58, 2.2, 1.43], "O187": [-2.47, -0.06, 2.26], "Al113": [-2.41, -2.06, -1.37], "Al109": [0.94, -0.67, 3.32], "O221": [-0.5, 0.68, 3.69], "As98": [0.84, 0.85, -3.61], "O204": [2.48, 0.5, 3.15], "O222": [-3.09, -3.04, -0.13], "As97": [-1.48, -2.3, -3.5], "Al230": [-3.41, 2.33, 1.55], "Al223": [-4.99, -1.72, -0.49]}}, "run_times": ["r²SCAN relaxation in our DFT code (247 atoms): 162 s on 16 vCPUs (AMD EPYC).", "r²SCAN single point with a search for lower states in our DFT code, 4 runs (247 to 248 atoms): 108 to 889 s each on 32 vCPUs (AMD EPYC, Intel Xeon).", "sketches of the reaction's routes from a model of springs: 5 s on 2 vCPUs (AMD EPYC).", "searches for saddles and their ends with a learned potential, and not DFT (248 atoms): 49 s on one shared H100.", "r²SCAN single point in our DFT code, 4 runs (248 atoms): 96 to 413 s each on 16 vCPUs (AMD EPYC, Intel Xeon).", "r²SCAN relaxation of a reaction's end in our DFT code, 6 runs (248 atoms): 166 to 866 s each on 16 vCPUs (AMD EPYC, Intel Xeon).", "r²SCAN elastic band in our DFT code (248 atoms): 1,284 s on 32 vCPUs (AMD EPYC).", "HSE06 relaxation in our DFT code (247 atoms): 280 s on 32 vCPUs (AMD EPYC).", "HSE06 single point with a search for lower states in our DFT code (247 atoms): 54 s on one H200.", "HSE06 relaxation of a reaction's end in our DFT code, 2 runs (248 atoms): 282 to 503 s each on 32 vCPUs (AMD EPYC, AMD EPYC 9755).", "HSE06 elastic band in our DFT code (248 atoms): 141 s on one H100.", "HSE06 single point with a search for lower states in our DFT code, 3 runs (248 atoms): 54 to 61 s each on one H100.", "HISS single point with a search for lower states in our DFT code, 3 runs (248 atoms): 72 to 88 s each on one H100.", "HISS single point with a search for lower states in our DFT code (247 atoms): 81 s on one H200.", "r²SCAN displacements of hydrogen in our DFT code, 3 runs (248 atoms): 494 to 965 s each on 16 vCPUs (AMD EPYC, Intel Xeon)."]}